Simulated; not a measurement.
{"series": "acac* → CH3C(CH)O* + CH3CO* (acac is acetylacetonate, C5H7O2), on the clean faces of conductors", "what_changes": "the face", "about": "These values are gathered from the members' own records, and the series may have further members that aren't given here. A pair of members is compared in the methods that have both. The methods disagree on it if two put it in opposite orders, each by more than any stated margin, and it's otherwise too close to tell if one is within that margin. Signs are counted likewise. A percentage is null where the mean size is within the margin. Agreement between methods doesn't show that they're right.", "quantities": [{"quantity": "the reaction's energy, in eV", "methods_and_checks": ["Plane-wave PAW DFT. rev-vdW-DF2 made the structures and vibrations, from starts that learned potentials proposed, and r²SCAN+rVV10, optB88-vdW and RPBE are single points on those structures. optB88-vdW is close kin to rev-vdW-DF2, so their agreement shows little, and RPBE has no dispersion, so it binds large fragments too weakly. A star marks what is adsorbed. Each fragment is alone in its cell on a clean face, where a film that grows is crowded and rough. Energies are electronic, with no zero-point energy unless they say so. Against 9 binding energies of H, O and small molecules on Ru, Rh and Ir, derived from measurements, the mean absolute error was 0.33 eV (29% of the mean size) in rev-vdW-DF2, 0.49 (43%) in r²SCAN+rVV10, 0.33 (29%) in optB88-vdW and 0.29 (25%) in RPBE. In rev-vdW-DF2, all of them were too strong. RPBE's error is mostly that of NH₃ and two alkanes, which it binds too weakly or not at all. In rev-vdW-DF2, 7 differences between them of over 0.2 eV (0.61 on average) were 25% off, and 100% had the right sign. So rev-vdW-DF2 missed our pass mark (0.2 eV and 25%, with differences under 50% off and 85% right in sign). Trends between faces are barely tested. No measured case had a halogen, a precursor or a large ligand, or was on Mo or a compound."], "members": [{"member": "CoAl(110)", "rev-vdW-DF2": -0.08, "r²SCAN+rVV10": -0.05, "optB88-vdW": -0.1, "RPBE": -0.33}, {"member": "CoSi₂(110)", "rev-vdW-DF2": -0.03, "r²SCAN+rVV10": -0.15, "optB88-vdW": -0.02, "RPBE": -0.21}, {"member": "CoSi₂(111)", "rev-vdW-DF2": -0.5, "r²SCAN+rVV10": -0.67, "optB88-vdW": -0.34, "RPBE": -0.43}, {"member": "Cu(111)", "rev-vdW-DF2": 1.1, "r²SCAN+rVV10": 1.03, "optB88-vdW": 1.2, "RPBE": 1.09}, {"member": "Ir(100)", "rev-vdW-DF2": -0.74, "r²SCAN+rVV10": -0.91, "optB88-vdW": -0.71, "RPBE": -0.7}, {"member": "Ir(111)", "rev-vdW-DF2": -0.71, "r²SCAN+rVV10": -0.8, "optB88-vdW": -0.7, "RPBE": -0.94}, {"member": "Ir(211)", "rev-vdW-DF2": -0.55, "r²SCAN+rVV10": -0.6, "optB88-vdW": -0.56, "RPBE": -0.72}, {"member": "Mo(110)", "rev-vdW-DF2": -0.4, "r²SCAN+rVV10": -0.48, "optB88-vdW": -0.31, "RPBE": -0.47}, {"member": "NiAl(100)", "rev-vdW-DF2": -0.49, "r²SCAN+rVV10": -0.61, "optB88-vdW": -0.53, "RPBE": -0.87}, {"member": "NiSi(111)", "rev-vdW-DF2": -0.45, "r²SCAN+rVV10": -0.6, "optB88-vdW": -0.43, "RPBE": -0.65}, {"member": "RhAl(110)", "rev-vdW-DF2": 0.08, "r²SCAN+rVV10": -0.03, "optB88-vdW": 0.06, "RPBE": -0.17}, {"member": "Ru(10-15)", "rev-vdW-DF2": 0.04, "r²SCAN+rVV10": -0.02, "optB88-vdW": 0.14, "RPBE": 0.31}, {"member": "RuAl(100)", "rev-vdW-DF2": 0.44, "r²SCAN+rVV10": 0.48, "optB88-vdW": 0.36, "RPBE": 0.0}, {"member": "RuAl(110)", "rev-vdW-DF2": -0.35, "r²SCAN+rVV10": -0.51, "optB88-vdW": -0.3, "RPBE": -0.47}, {"member": "η₂-CuAl(001)", "rev-vdW-DF2": 0.01, "r²SCAN+rVV10": 0.18, "optB88-vdW": -0.09, "RPBE": 0.03}], "agreement": {"margin": 0.05, "all methods but RPBE": {"on_each_member's_sign": {"agree": 10, "disagree": 1, "too_close_to_tell": 4}, "on_each_pair's_order": {"agree": 86, "disagree": 7, "too_close_to_tell": 12}}, "all methods": {"on_each_member's_sign": {"agree": 9, "disagree": 2, "too_close_to_tell": 4}, "on_each_pair's_order": {"agree": 80, "disagree": 11, "too_close_to_tell": 14}}, "r²SCAN+rVV10 against rev-vdW-DF2": {"on_each_member's_sign": {"agree": 10, "disagree": 0, "too_close_to_tell": 5}, "on_each_pair's_order": {"agree": 89, "disagree": 1, "too_close_to_tell": 15}, "mean_difference": -0.074, "mean_absolute_difference_as_percent_of_the_mean_size": 26.6, "mean_absolute_difference_in_changes_between_members_as_percent_of_their_mean_size": 19.1}, "optB88-vdW against rev-vdW-DF2": {"on_each_member's_sign": {"agree": 12, "disagree": 0, "too_close_to_tell": 3}, "on_each_pair's_order": {"agree": 90, "disagree": 0, "too_close_to_tell": 15}, "mean_difference": 0.02, "mean_absolute_difference_as_percent_of_the_mean_size": 14.1, "mean_absolute_difference_in_changes_between_members_as_percent_of_their_mean_size": 15.6}, "RPBE against rev-vdW-DF2": {"on_each_member's_sign": {"agree": 10, "disagree": 1, "too_close_to_tell": 4}, "on_each_pair's_order": {"agree": 84, "disagree": 4, "too_close_to_tell": 17}, "mean_difference": -0.127, "mean_absolute_difference_as_percent_of_the_mean_size": 45.2, "mean_absolute_difference_in_changes_between_members_as_percent_of_their_mean_size": 40.3}}}, {"quantity": "the barrier, as the rise from the reactants to the highest of them, the top and the products, in eV", "methods_and_checks": ["Plane-wave PAW DFT. rev-vdW-DF2 made the structures and vibrations, from starts that learned potentials proposed, and r²SCAN+rVV10, optB88-vdW and RPBE are single points on those structures. optB88-vdW is close kin to rev-vdW-DF2, so their agreement shows little, and RPBE has no dispersion, so it binds large fragments too weakly. A star marks what is adsorbed. Each fragment is alone in its cell on a clean face, where a film that grows is crowded and rough. Energies are electronic, with no zero-point energy unless they say so. Against 15 barriers of small molecules on Ru, Rh, Ir and NiAl, derived from measurements (three are those of functionals that match molecular beams, one of them RPBE), the mean absolute error was 0.41 eV (46% of the mean size) in rev-vdW-DF2, 0.50 (55%) in r²SCAN+rVV10, 0.35 (39%) in optB88-vdW and 0.16 (18%) in RPBE. On average rev-vdW-DF2 put the 7 from the gas 0.56 eV (77%) too low, the 5 splittings on the surface 0.29 eV (31%) too low and the 3 recombinations 0.28 eV (22%) too high. In rev-vdW-DF2, 29 differences between them of over 0.2 eV (0.87 on average) were 58% off, and 86% had the right sign. So rev-vdW-DF2 missed our pass mark (0.2 eV and 25%, with differences under 50% off and 85% right in sign). RPBE met it. Trends between faces are barely tested. No measured case had a halogen, a precursor or a large ligand, or was on Mo or a silicide."], "members": [{"member": "CoAl(110)", "rev-vdW-DF2": 0.64, "r²SCAN+rVV10": 0.81, "optB88-vdW": 0.61, "RPBE": 0.48}, {"member": "CoSi₂(110)", "rev-vdW-DF2": 0.61, "r²SCAN+rVV10": 0.64, "optB88-vdW": 0.61, "RPBE": 0.52}, {"member": "CoSi₂(111)", "rev-vdW-DF2": 0.63, "r²SCAN+rVV10": 0.6, "optB88-vdW": 0.71, "RPBE": 0.85}, {"member": "Cu(111)", "rev-vdW-DF2": 1.28, "r²SCAN+rVV10": 1.26, "optB88-vdW": 1.38, "RPBE": 1.5}, {"member": "Ir(100)", "rev-vdW-DF2": 0.41, "r²SCAN+rVV10": 0.4, "optB88-vdW": 0.41, "RPBE": 0.35}, {"member": "Ir(111)", "rev-vdW-DF2": 0.39, "r²SCAN+rVV10": 0.41, "optB88-vdW": 0.37, "RPBE": 0.36}, {"member": "Ir(211)", "rev-vdW-DF2": 0.65, "r²SCAN+rVV10": 0.68, "optB88-vdW": 0.64, "RPBE": 0.66}, {"member": "Mo(110)", "rev-vdW-DF2": 0.47, "r²SCAN+rVV10": 0.45, "optB88-vdW": 0.49, "RPBE": 0.41}, {"member": "NiAl(100)", "rev-vdW-DF2": 0.42, "r²SCAN+rVV10": 0.32, "optB88-vdW": 0.43, "RPBE": 0.11}, {"member": "NiSi(111)", "rev-vdW-DF2": 0.75, "r²SCAN+rVV10": 0.79, "optB88-vdW": 0.69, "RPBE": 0.6}, {"member": "RhAl(110)", "rev-vdW-DF2": 0.65, "r²SCAN+rVV10": 0.63, "optB88-vdW": 0.62, "RPBE": 0.47}, {"member": "Ru(10-15)", "rev-vdW-DF2": 0.67, "r²SCAN+rVV10": 0.73, "optB88-vdW": 0.71, "RPBE": 0.64}, {"member": "RuAl(100)", "rev-vdW-DF2": 0.46, "r²SCAN+rVV10": 0.48, "optB88-vdW": 0.41, "RPBE": 0.36}, {"member": "RuAl(110)", "rev-vdW-DF2": 0.74, "r²SCAN+rVV10": 0.77, "optB88-vdW": 0.77, "RPBE": 0.64}, {"member": "η₂-CuAl(001)", "rev-vdW-DF2": 0.48, "r²SCAN+rVV10": 0.67, "optB88-vdW": 0.38, "RPBE": 0.72}], "agreement": {"margin": 0.05, "all methods but RPBE": {"on_each_member's_sign": {"agree": 15, "disagree": 0}, "on_each_pair's_order": {"agree": 65, "disagree": 6, "too_close_to_tell": 34}}, "all methods": {"on_each_member's_sign": {"agree": 15, "disagree": 0}, "on_each_pair's_order": {"agree": 59, "disagree": 18, "too_close_to_tell": 28}}, "r²SCAN+rVV10 against rev-vdW-DF2": {"on_each_member's_sign": {"agree": 15, "disagree": 0}, "on_each_pair's_order": {"agree": 72, "disagree": 1, "too_close_to_tell": 32}, "mean_difference": 0.026, "mean_absolute_difference_as_percent_of_the_mean_size": 8.5, "mean_absolute_difference_in_changes_between_members_as_percent_of_their_mean_size": 35.4}, "optB88-vdW against rev-vdW-DF2": {"on_each_member's_sign": {"agree": 15, "disagree": 0}, "on_each_pair's_order": {"agree": 74, "disagree": 0, "too_close_to_tell": 31}, "mean_difference": -0.00133, "mean_absolute_difference_as_percent_of_the_mean_size": 6.3, "mean_absolute_difference_in_changes_between_members_as_percent_of_their_mean_size": 27.1}, "RPBE against rev-vdW-DF2": {"on_each_member's_sign": {"agree": 15, "disagree": 0}, "on_each_pair's_order": {"agree": 66, "disagree": 10, "too_close_to_tell": 29}, "mean_difference": -0.0387, "mean_absolute_difference_as_percent_of_the_mean_size": 21.2, "mean_absolute_difference_in_changes_between_members_as_percent_of_their_mean_size": 78.9}}}]}